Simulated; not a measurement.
{"formula": "CHF2KO4S2", "space_group": "P2_1/c", "property": "electric field gradients and quadrupole couplings", "method": {"name": "r²SCAN+rVV10", "program": "dft", "known_error": "In our tests on 74 crystals, 83 quadrupole couplings of various elements lay typically 10% from the measured ones, and within 25% four times in five, though small ones can be far off."}, "notes": ["The gradients are for atoms at rest. Vzz is the tensor's principal value of largest size. A coupling is the size of eQVzz/h, for the isotope's tabulated quadrupole moment Q (Stone, IAEA, INDC(NDS)-0833, 2021). A site's number counts its element's sites in the structure's order.", "Our tests had no ²H. Where water or a CH₃, NH₃ or NH₄ group turns, a measured coupling is an average, and can be far smaller.", "The remaining notes are on the crystal's structure and ground state.", "The gap in r²SCAN+rVV10 is typically 20 to 30% too narrow, by our tests."], "caution": "Some of these results are doubtful; see the notes after them.", "values": {"sites": {"K": {"Vzz_1e21_V_per_m2": 1.23, "asymmetry": 0.91, "Vzz_axis": "at 38° to its shortest bond (to F)", "isotope": "39K", "quadrupole_coupling_size_MHz": 1.8, "highest_NQR_line_MHz": 1.01}, "H": {"Vzz_1e21_V_per_m2": 2.81, "asymmetry": 0.18, "isotope": "2H", "quadrupole_coupling_size_MHz": 0.194, "highest_NQR_line_MHz": 0.154}, "C": {"Vzz_1e21_V_per_m2": -4.54, "asymmetry": 0.66}, "S1": {"Vzz_1e21_V_per_m2": 10.7, "asymmetry": 0.3, "isotope": "33S", "quadrupole_coupling_size_MHz": 17.9, "highest_NQR_line_MHz": 9.08}, "S2": {"Vzz_1e21_V_per_m2": 10.4, "asymmetry": 0.24, "isotope": "33S", "quadrupole_coupling_size_MHz": 17.4, "highest_NQR_line_MHz": 8.78}, "O1": {"Vzz_1e21_V_per_m2": 12.3, "asymmetry": 0.04, "isotope": "17O", "quadrupole_coupling_size_MHz": 7.58, "highest_NQR_line_MHz": 2.27}, "O2": {"Vzz_1e21_V_per_m2": 12.0, "asymmetry": 0.01, "isotope": "17O", "quadrupole_coupling_size_MHz": 7.41, "highest_NQR_line_MHz": 2.22}, "O3": {"Vzz_1e21_V_per_m2": 11.9, "asymmetry": 0.09, "isotope": "17O", "quadrupole_coupling_size_MHz": 7.39, "highest_NQR_line_MHz": 2.21}, "O4": {"Vzz_1e21_V_per_m2": 12.1, "asymmetry": 0.09, "isotope": "17O", "quadrupole_coupling_size_MHz": 7.48, "highest_NQR_line_MHz": 2.24}, "F1": {"Vzz_1e21_V_per_m2": 23.0, "asymmetry": 0.03}, "F2": {"Vzz_1e21_V_per_m2": 23.3, "asymmetry": 0.04}}}, "structure": {"cell": {"a": 5.441, "b": 14.097, "c": 7.778, "beta": 95.03}, "sites": [["K", "4e", 0.2361, 0.2037, 0.356], ["H", "4e", 0.4331, 0.0989, 0.7619], ["C", "4e", 0.377, 0.6204, 0.7079], ["S", "4e", 0.1921, 0.5992, 0.8607], ["S", "4e", 0.2866, 0.6292, 0.4994], ["O", "4e", 0.0539, 0.1355, 0.6747], ["O", "4e", 0.0467, 0.6705, 0.4631], ["O", "4e", 0.3188, 0.6145, 0.028], ["O", "4e", 0.4901, 0.664, 0.4119], ["F", "4e", 0.1467, 0.0143, 0.3587], ["F", "4e", 0.2476, 0.5238, 0.4264]], "relaxed_in": "r²SCAN+rVV10", "starting_structure": "a measured one from the Crystallography Open Database"}, "ground_state": {"method": "r²SCAN+rVV10", "program": "dft", "energy_above_hull_meV_per_atom": 287, "magnetic_order": "none"}, "notes_on_the_results": {"notes": ["Where the asymmetry is near 1, Vzz's sign and axis say little.", "The remaining notes are on the crystal's structure and ground state.", "Its volume ends 6% smaller than in the measured structure from which it began."]}, "run_times": {"this_property": ["r²SCAN+rVV10 single point with electric field gradients (44 atoms, 72 k-points): 23 s on 16 vCPUs (AMD EPYC)."]}}